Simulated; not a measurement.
{"formula": "K3PuO4(OH)2·2H2O", "space_group": "P2_1/c", "property": "Bader charges", "method": {"name": "r²SCAN+U (U = 1 eV on Pu), with Bader's analysis of the density", "program": "our DFT code", "known_error": "In our tests on over 100 crystals, our DFT code's and VASP's mean charges of an element differed by 0.01 e in the median, and by about 0.3 e at most, in perchlorates, where our DFT code's match a calculation with all the electrons."}, "notes": ["Sites are numbered by element in the order of the structure's list, and are given only where an element's atoms differ by 0.05 e or more.", "A Bader charge is not an oxidation state: in a salt it's usually smaller, and in an alloy it also counts how the atoms share the space.", "Our own script averages the atoms' charges, and gives any maximum of the density on a bond between two like atoms of a non-metal or metalloid to those atoms.", "The values leave out spin–orbit coupling.", "The remaining notes are on the crystal's structure and ground state.", "With spin–orbit coupling a gap in r²SCAN+U is usually too narrow, so it needn't be nearer the real one than the gap without.", "r²SCAN+U can choose the wrong magnetic order, or give one to a crystal that really has none."], "caution": "The crystal's structure or ground state is in some doubt; see the notes after the results.", "structure": {"cell": {"a": 7.477, "b": 8.281, "c": 7.863, "beta": 117.04}, "sites": [["K", "2a", 0, 0, 0], ["K", "4e", 0.416, 0.1919, 0.9549], ["Pu", "2c", 0, 0, 0.5], ["O", "4e", 0.134, 0.1941, 0.5703], ["O", "4e", 0.1979, 0.5885, 0.3001], ["O", "4e", 0.2002, 0.5768, 0.9212], ["O", "4e", 0.4374, 0.5026, 0.7636], ["H", "4e", 0.1715, 0.6999, 0.3214], ["H", "4e", 0.353, 0.5287, 0.8271], ["H", "4e", 0.4288, 0.5245, 0.1344]], "relaxed_in": "r²SCAN+U (U = 1 eV on Pu)", "starting_structure": "a calculated one from the Materials Project"}, "values": {"mean_charges_e": {"K": 0.88, "Pu": 2.78, "O": -1.13, "H": 0.6}, "charges_of_unlike_sites_e": {"O1": -0.94, "O2": -1.24, "O3": -1.05, "O4": -1.28}, "mean_basin_volumes_Å3": {"K": 19.1, "Pu": 13.4, "O": 16.9, "H": 1.8}}, "ground_state": {"method": "r²SCAN+U", "program": "our DFT code", "energy_above_hull_meV_per_atom": 18, "magnetic_order": "ferromagnetic", "kind_of_order_is_decided_in_this_method": false}, "notes_on_the_results": {"notes": ["The remaining notes are on the crystal's structure and ground state.", "The crystal lies 18 meV per atom above another structure of this formula, one from the Materials Project in space group P2_1/c too but with its atoms arranged differently.", "The ground state's moments on plutonium are the spins alone, without the orbital moments that spin–orbit coupling brings. The real moments on plutonium, and their order, may be quite different, or they may vanish.", "The magnetic order is undecided, since the lowest states are too close to rank with confidence.", "The gap depends on the order: in r²SCAN+U and on the same k-points, another state, with opposed spins and no net moment, has a gap that is 0.08 eV wider."]}, "run_times": {"this_property": ["Our DFT code, r²SCAN+U single point with Bader charges (36 atoms, 90 k-points, spin-polarised): 60 s on 16 vCPUs (AMD EPYC)."]}}